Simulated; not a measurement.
{"material": "amorphous Zr₆₁Al₃₉ oxynitride with 44% N", "nominal_atomic_percent": {"Al": 15.73, "N": 26.25, "O": 33.41, "Zr": 24.6}, "how_its_cells_were_made": "The learned potential PET-MAD-S 1.6 cooled 6 melts of about 99 atoms (starting temperature 3500 to 4200 K) at 77 to 260 K/ps, with its pressure corrected to DFT's, to 45% of their starting temperature, and then to 300 K in a few ps. VASP, in r²SCAN+rVV10 without spin, then relaxed each glass's atoms and volume at 0 K. Springs kept the hot anions from pairing. So fast a quench leaves more disorder than a real glass has, and the composition may really crystallise or unmix.", "cells": 6, "density": {"method": "The volume that VASP's r²SCAN+rVV10 gave after the learned potential's quench.", "known_error": "It was 4% from the measured density (root mean square) in 45 oxide glasses and dense films.", "g_per_cm3": 4.77}, "thermal_conductivity": {"method": "Calculated by the harmonic theory of Allen and Feldman, in r²SCAN+rVV10 without spin, by our plane-wave PAW DFT code. That relaxed each cell's atoms again at its volume, to 0.003 eV/Å, and found its force constants by perturbation theory, at 500 eV and Γ. They were interpolated to 4×4×4 wavevectors, with the long-ranged forces of the Born charges. A mode's diffusivity sums its couplings to the others by the heat flux, and we gave that sum's delta function a Gaussian's standard deviation of 1.3 meV, which is four spacings of the lower half of the modes. The modes have Bose–Einstein statistics, and the structure is frozen at every temperature. Anharmonicity, the long free paths of sound waves, any electrons' heat and a film's interfaces are left out.", "known_error": "It usually reads low, and it failed its check on films. For about 55 bulk oxide glasses at room temperature, it gave a median 0.8 of the measured value, and 0.65 to 1.1 for eight in ten. About a quarter of those were measured as diffusivities, which we multiplied by our own heat capacities. For 19 oxide and nitride films the median was 0.8 too, but that range was 0.5 to 1.6, and it predicted the changes between one laboratory's films no better than assuming none. In–Zn and In–Ga–Zn oxides read 0.45 to 0.75, and no oxide of Hf or Zr could be checked. Other temperatures are nearly unchecked, and the cold values can be much lower still, as Si₃N₄'s was at 100 K.", "numerical_tests": "In tests on three to fourteen oxide cells each, other k-points, a higher cutoff or HSE06 moved the value at 300 K by under 2%. Twice the atoms moved Al₂O₃'s by 2%, and SiO₂'s by −1 ± 8%. VASP's force constants, with our own sum, agreed within 3% in two cells.", "at_300_k_w_per_m_k": 0.995, "its_standard_error_over_the_cells": 0.01, "by_cell_at_300_k_w_per_m_k": {"1": 0.984, "2": 0.998, "3": 1.02, "4": 0.974, "5": 1.05, "6": 0.949}, "thermal_diffusivity_at_300_k_mm2_per_s": 0.418, "by_temperature_w_per_m_k": {"100 K": 0.456, "150 K": 0.657, "200 K": 0.807, "250 K": 0.916, "300 K": 0.995, "400 K": 1.1, "500 K": 1.15, "600 K": 1.19}}, "minimum_thermal_conductivity": {"method": "Cahill and Pohl's formula, for comparison, with the speeds of sound from Voigt's averages of VASP's r²SCAN+rVV10 elastic constants. For those a learned potential proposed how the ions follow a strain.", "known_error": "For about 75 oxides and nitrides, the value at 300 K was a median 1.0 times the measured one, and 0.7 to 1.6 for eight in ten. Such cells' Young's moduli average about a fifth under the measured ones, so the speeds are probably a tenth low.", "longitudinal_and_transverse_speeds_km_per_s": [6.59, 3.4], "at_300_k_w_per_m_k": 1.2, "at_high_temperature_w_per_m_k": 1.4}, "thermodynamics": {"method": "Our harmonic sums over the same r²SCAN+rVV10 modes of our DFT code, at constant volume.", "known_error": "They weren't checked against measurements. They leave out anharmonicity, expansion, the glass transition and the configurational entropy.", "heat_capacity_j_per_g_k": {"100 K": 0.176, "150 K": 0.285, "200 K": 0.376, "250 K": 0.446, "300 K": 0.499, "400 K": 0.568, "500 K": 0.609, "600 K": 0.633}, "vibrational_entropy_at_300_k_j_per_k_and_mole_of_atoms": 16.7, "zero_point_energy_mev_per_atom": 76.9}, "vibrations": {"method": "Our sums over the same harmonic r²SCAN+rVV10 modes and Allen–Feldman diffusivities of our DFT code, with the cells pooled. A participation ratio is 1 where all atoms share a mode's energy equally.", "known_error": "They weren't checked against measurements. In four cells of various glasses, VASP's wavenumbers agreed within about 5 cm⁻¹ (root mean square). So small a cell describes the lowest band poorly, and overstates a localised mode's participation ratio.", "columns": ["per cent of the modes", "their mean diffusivity in mm²/s", "per cent of the conductivity at 300 K", "their mean participation ratio at Γ", "per cent of the infrared intensity at Γ, by the Born charges of every cell"], "by_wavenumber_per_cm": {"0 to 100": [4.9, 0.913, 14.8, 0.24, 0.7], "100 to 200": [15.7, 0.516, 26.0, 0.3, 3.9], "200 to 300": [16.2, 0.429, 20.7, 0.41, 11.1], "300 to 400": [14.3, 0.341, 13.0, 0.42, 17.0], "400 to 500": [14.3, 0.331, 10.9, 0.38, 21.6], "500 to 600": [11.8, 0.284, 6.5, 0.33, 20.6], "600 to 700": [9.5, 0.285, 4.3, 0.29, 13.5], "700 to 800": [8.3, 0.265, 2.8, 0.23, 7.3], "800 to 900": [4.2, 0.208, 0.9, 0.13, 3.0], "900 to 1000": [0.8, 0.061, 0.0, 0.04, 1.1], "1000 to 1100": [0.1, 0.115, 0.0, 0.02, 0.2]}}, "dielectric_response": {"method": "Perturbation theory in r²SCAN+rVV10 by our DFT code, on a shifted 2×2×2 mesh, with the ions' part from the harmonic modes at Γ. One soft mode can dominate that part in a cell, so these are medians over every cell.", "known_error": "These weren't themselves checked against measurements. In 356 oxide cells both constants were a median 2% above those of a method in VASP, whose static constant erred by about 25% against measured oxides. That one was 1.6 to 1.8 times too high for five of nine films with much La or Zr, and only 0.4 to 0.6 of the four highest measured constants, those of Nb₂O₅, SrTa₂O₆, LaLuO₃ and a bismuth borate.", "electronic_dielectric_constant": 5.29, "static_dielectric_constant": 20.7, "mean_born_charges_e": {"Al": 2.88, "N": -3.06, "O": -2.5, "Zr": 4.83}}, "notes_on_the_results": {"remarks": ["1 of the 6 melts showed Bragg peaks at first, and ended amorphous only when cooled again, faster."]}, "run_times": ["r²SCAN+rVV10 relaxation, perturbation theory with a field and Allen–Feldman sums in our DFT code, 6 runs (97 to 102 atoms): 430 to 549 s each on 16 vCPUs (AMD EPYC)."]}